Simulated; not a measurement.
{"formula": "C12H24MgO2", "space_group": "P-1", "property": "surface energy and band edges", "of": {"face": "(1 1 1)", "termination": "H (out of H6C3), with H at 0.27 Å, H2C (out of H8C5) at 0.94 Å, H6C4 (out of H8C5) at 1.79 Å, H at 2.23 Å, H5C3 (out of H6C3) at 2.78 Å and HO at 3.10 Å beneath it as cut"}, "method": {"name": "r²SCAN+rVV10 on a slab, with HSE06 for the band edges that are marked so", "program": "dft", "known_error": "In our tests on ten faces, ionisation energies were on average 0.4 eV off in HSE06 and 0.8 in r²SCAN, and up to 1.1 and 1.7 too low (MgO), and seven faces' affinities 0.3 and 0.4 eV off on average, and up to 0.9 and 1.2; the surface energy is untested."}, "notes": ["The band edges given are the crystal's own.", "Broken C–C bonds may be left dangling, and a face that rebonds can have a far lower energy and other band edges.", "The surface stress is rough: in our test on one face of a metal, it went from 0.8 to 1.9 N/m with the mesh and the thickness.", "Layers, chains or molecules can stay where the learned potential left them, with forces under the limit, so the outer atoms' moves are unsure.", "The cut isn't flat, but goes round some atoms.", "The cut breaks 0.9 C–C (1.54 Å) bonds per nm², for the two new faces together.", "The slab is bare and stoichiometric. A learned potential (PET-OMat) chose its cut and starting positions, from which r²SCAN+rVV10 relaxed it, with its middle held. A reconstruction may have been missed.", "The remaining notes are on the crystal's structure and ground state.", "The gap in r²SCAN+rVV10 is typically 20 to 30% too narrow, by our tests."], "caution": "Some of these results are doubtful; see the notes after them.", "structure": {"cell": {"a": 7.225, "b": 7.734, "c": 11.6, "alpha": 86.19, "beta": 81.33, "gamma": 70.58}, "sites": [["Mg", "2i", 0.2162, 0.1607, 0.2326], ["H", "2i", 0.052, 0.571, 0.1449], ["H", "2i", -0.076, 0.9592, 0.3618], ["H", "2i", 0.0675, 0.3548, 0.6235], ["H", "2i", 0.0623, 0.9235, 0.0776], ["H", "2i", 0.1451, 0.2264, 0.8133], ["H", "2i", 0.137, 0.6109, 0.569], ["H", "2i", 0.136, 0.7007, 0.9055], ["H", "2i", 0.1895, 0.5609, 0.3261], ["H", "2i", 0.1811, 0.1942, 0.4641], ["H", "2i", 0.1737, 0.3251, 0.0128], ["H", "2i", 0.2825, 0.7506, 0.5903], ["H", "2i", 0.2661, 0.8257, 0.8092], ["H", "2i", 0.1581, 0.8535, 0.4112], ["H", "2i", 0.282, 0.7369, 0.0934], ["H", "2i", 0.3619, 0.2895, 0.4062], ["H", "2i", 0.312, -0.0024, 0.9578], ["H", "2i", 0.3921, 0.4189, 0.8553], ["H", "2i", 0.3497, 0.3541, 0.6696], ["H", "2i", 0.3975, 0.3182, 0.0541], ["H", "2i", 0.3883, 1.029, 0.6233], ["H", "2i", 0.4704, 0.1106, 0.8866], ["H", "2i", 0.5268, 0.4576, 0.6101], ["H", "2i", 0.4303, 0.8762, 0.4336], ["H", "2i", 0.537, 0.5577, 0.7982], ["C", "2i", 0.0118, 0.6999, 0.1906], ["C", "2i", 0.052, 0.6728, 0.3174], ["C", "2i", 0.0703, 0.8555, 0.3423], ["C", "2i", 0.1371, 0.8173, 0.1377], ["C", "2i", 0.2239, 0.6425, 0.6286], ["C", "2i", 0.222, 0.7021, 0.8199], ["C", "2i", 0.3144, 0.1696, 0.3986], ["C", "2i", 0.3005, 0.2341, 0.0534], ["C", "2i", 0.4007, 0.5289, 0.7931], ["C", "2i", 0.3881, 0.479, 0.6686], ["C", "2i", 0.4127, 0.07, 0.9746], ["C", "2i", 0.4736, -0.0013, 0.4383], ["O", "2i", 0.0932, 0.7092, 0.7345], ["O", "2i", 0.1719, 0.9066, 0.235]], "relaxed_in": "r²SCAN+rVV10", "starting_structure": "a measured one from the Crystallography Open Database", "slab": {"atoms": 234, "thickness_A": 17.0, "surface_cell": {"a": 8.65, "b": 12.71, "gamma": 75.8}}}, "values": {"surface_energy_J_per_m2": 0.38, "ionisation_energy_eV": 3.75, "electron_affinity_eV": 0.0, "ionisation_energy_hse06_eV": 4.27, "electron_affinity_hse06_eV": -0.4, "work_function_eV": 1.45, "gap_at_face_eV": 0.0, "tensile_surface_stress_averaged_over_directions_N_per_m": 0.0, "outer_atoms_move_out_from_slab_middle_A": {"H": 0.08}}, "ground_state": {"method": "r²SCAN+rVV10", "program": "dft", "energy_above_hull_meV_per_atom": 224, "magnetic_order": "none"}, "notes_on_the_results": {"notes": ["The face has states of its own at the Fermi level. Moments or a larger reconstruction could open a gap and lower the energy.", "HSE06 was run on a mesh that is coarse for a slab with no gap, so its band edges are less sure.", "The remaining notes are on the crystal's structure and ground state.", "The crystal's relaxation moved far from the starting structure.", "Its volume ends 8% smaller than in the measured structure from which it began. The calculation leaves out thermal and zero-point expansion."]}, "run_times": {"this_property": ["The learned potential PET-OMat, first guess at the structure, which DFT may not use (78 atoms): 47 s on 4 vCPUs (Intel Xeon).", "The learned potential PET-OMat, screening and relaxations of candidate slabs, 5 runs: from 9 s (at most 128 atoms) to 33 min (at most 200 atoms, 8 faces) on 16 vCPUs (Intel Xeon), summing to 58 min.", "r²SCAN+rVV10 relaxation in a fixed cell, 10 runs (cell with vacuum): from 18 s (78 atoms, 25 k-points, 2 steps) to 5.6 min (234 atoms, 15 k-points, 14 steps) on 16 vCPUs, summing to 18 min.", "r²SCAN+rVV10 single point, 17 runs: from 7 s (78 atoms, 9 k-points, cell with vacuum) to 11 min (234 atoms, 35 k-points, cell with vacuum) on 16 vCPUs, summing to 35 min.", "r²SCAN+rVV10 single point with band energies, 4 runs: from 4 s (78 atoms, 12 k-points, bands at 1 k-point) to 2.2 min (234 atoms, 6 k-points, bands at 17 k-points, cell with vacuum) on 16 vCPUs, summing to 4.4 min.", "HSE06 single point with band energies (78 atoms, 12 k-points, bands at 3 k-points): 36 s on 32 vCPUs (Intel Xeon).", "HSE06 single point, 4 runs (cell with vacuum): from 25 s (78 atoms, 4 k-points) to 8.1 min (156 atoms, 6 k-points) on 16 vCPUs, summing to 11 min.", "Together these used 34 vCPU-hours.", "These runs were for 4 cuts of its faces together."]}}